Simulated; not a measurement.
{"formula": "MnCo2Ga3", "space_group": "P4/mmm", "property": "surface energy and work function", "of": {"face": "(0 0 1)", "termination": "half a plane of Mn, with Ga at 1.79 Å beneath it as cut"}, "method": {"name": "r²SCAN on a slab", "program": "dft", "known_error": "In our r²SCAN tests on four faces of Fe and Ni, work functions were 0.25 to 1.0 eV too low, and Fe's mean surface energy matched measurement; other magnets' are untested."}, "notes": ["The slab was started in the crystal's magnetic order, and no other was tried at the face.", "The surface stress is rough: in our test on one face of a metal, it went from 0.8 to 1.9 N/m with the mesh and the thickness.", "The moments are sizes, for each element's outermost atoms, however deep those lie. Each is within a sphere whose radius is about 0.4 of its atom's shortest bond, so a change in that bond at the face changes the value by that alone.", "The cut leaves half of one plane on each side, and a face that ends in a whole plane can have very different values.", "The cut breaks 50.9 Mn–Ga (2.67 Å) and 12.7 Mn–Mn (2.80 Å) bonds per nm², for the two new faces together.", "The slab is bare and stoichiometric. A learned potential (PET-OMat) chose its cut and starting positions, from which r²SCAN relaxed it. A reconstruction may have been missed, and no other thickness was tried.", "The remaining notes are on the crystal's structure and ground state.", "r²SCAN puts the magnetic metals Cr, Fe and Co too low in energy beside many of their compounds, so one that has been made can seem unstable, most of all where that element is among its competing phases.", "r²SCAN can give a metal moments that are too large, or that the real one lacks, and can choose the wrong order."], "structure": {"cell": {"a": 2.803, "c": 9.469}, "sites": [["Mn", "1a", 0, 0, 0], ["Co", "2g", 0, 0, 0.346], ["Ga", "1d", 0.5, 0.5, 0.5], ["Ga", "2h", 0.5, 0.5, 0.1894]], "relaxed_in": "r²SCAN", "starting_structure": "a calculated one from the Alexandria database", "slab": {"atoms": 24, "thickness_A": 18.9, "surface_cell": {"a": 2.8, "b": 5.61, "gamma": 90.0}}}, "values": {"surface_energy_J_per_m2": 1.53, "work_function_eV": 3.75, "tensile_surface_stress_averaged_over_directions_N_per_m": -0.5, "outer_atoms_move_out_from_slab_middle_A": {"Mn": -0.18}, "moment_within_spheres_of_topmost_atoms_μB": {"Mn": 4.0, "Co": {"least": 0.04, "greatest": 0.78}}, "their_moment_within_spheres_in_the_crystal_μB": {"Mn": 3.33, "Co": 0.59}}, "ground_state": {"method": "r²SCAN", "program": "dft", "energy_above_hull_meV_per_atom": 51, "magnetic_order": "antiferromagnetic"}, "notes_on_the_results": {"notes": ["Another cut of this face gives 1.66 J/m², as the mean of its two sides."]}, "run_times": {"this_property": ["The learned potential PET-OMat, first guess at the structure, which DFT may not use (12 atoms): 10 s on 4 vCPUs (AMD EPYC).", "The learned potential PET-OMat, screening and relaxations of candidate slabs, 3 runs (at most 96 atoms): from 37 s (1 face) to 2.7 min (11 faces) on 16 vCPUs, summing to 5.4 min.", "r²SCAN relaxation in a fixed cell, 2 runs (spin-polarised, cell with vacuum): 6 s (24 atoms, 91 k-points, 4 steps) and 16 s (60 atoms, 26 k-points, 9 steps) on one H100 GPU.", "r²SCAN relaxation in a fixed cell (12 atoms, 169 k-points, spin-polarised, cell with vacuum, 4 steps): 93 s on 4 vCPUs (Intel Xeon Platinum 8488C).", "r²SCAN relaxation in a fixed cell (48 atoms, 26 k-points, spin-polarised, cell with vacuum, 9 steps): 6.2 min on 16 vCPUs (Intel Xeon).", "r²SCAN single point, 5 runs (spin-polarised): from 30 s (12 atoms, 1,440 k-points) to 4.3 min (60 atoms, 60 k-points, cell with vacuum) on 16 vCPUs, summing to 12 min.", "r²SCAN single point, 3 runs (spin-polarised): from 76 s (12 atoms, 1,600 k-points) to 6.0 min (24 atoms, 200 k-points, cell with vacuum) on 4 vCPUs (Intel Xeon 6975P-C), summing to 9.2 min.", "Together these used 6.9 vCPU-hours and 22 s of an H100.", "These runs were for 4 cuts of its faces together."]}}